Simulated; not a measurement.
{"formula": "TiTaCrMn", "space_group": "F-43m", "property": "optical response and colour of a metal", "method": {"name": "r²SCAN", "program": "dft", "known_error": "In our tests on 21 metals, its reflectance near 633 nm missed the measured one by 4 percentage points in the median, but by 19 to 28 in copper, TiN and AuAl₂, and in an earlier test by 38 in VN."}, "notes": ["The spectrum is that of independent particles, without local fields or spin–orbit coupling. The free electrons' damping isn't calculated, but taken as 0.1 eV. The transitions between bands are smeared by 0.1 eV, and their lifetimes, which would smooth peaks and dips, are left out.", "A reflectance is a flat surface's at normal incidence, and the colour is that of its mirror reflection in daylight. They and ε are means over polarisations. The film is free-standing and has that mean ε, and the sunlight is AM1.5G. The sphere is far smaller than the wavelength, and a value for a range is a mean over photon energy.", "These are the figures of the magnetic order that is given, and can change much with that order. The plasma energy and colour can be far off if the moments are false.", "The lowest plasmon is taken as the first energy at which ε₁ rises through zero with an ε₂ under 2, or under 5 if that zero is sharp. The strongest peak of energy loss can lie far higher. Over 8 eV ε₁ often grazes zero, so the plasmon can be many eV wide, and another zero could have counted. Its energy hasn't been tested against measurement.", "The remaining notes are on the crystal's structure and ground state.", "r²SCAN puts the magnetic metals Cr, Fe and Co too low in energy beside many of their compounds, so one that has been made can seem unstable, most of all where that element is among its competing phases.", "r²SCAN can give a metal moments that are too large, or that the real one lacks, and can choose the wrong order."], "structure": {"cell": {"a": 6.107}, "sites": [["Ti", "4a", 0, 0, 0], ["Ta", "4b", 0.5, 0.5, 0.5], ["Cr", "4c", 0.25, 0.25, 0.25], ["Mn", "4d", 0.75, 0.75, 0.75]], "relaxed_in": "r²SCAN", "starting_structure": "a calculated one from the Alexandria database"}, "values": {"unscreened_plasma_energy_of_free_electrons_eV": 5.5, "lowest_plasmon_eV": 10.51, "interband_onset_eV": null, "reflectance_percent": {"450 nm": 55, "550 nm": 54, "633 nm": 50, "650 nm": 49}, "permittivity_at_633_nm": {"ε1": 16, "ε2": 21}, "interband_ε2": {"0.5 eV": 26, "0.75 eV": 18, "1 eV": 10, "1.25 eV": 13, "1.5 eV": 16, "2 eV": 22, "3 eV": 25, "5 eV": 19}, "colour_CIELAB": {"L*": 78, "a*": -2, "b*": -2, "C*": 3}, "sunlight_absorbed_by_an_opaque_piece_percent": 45, "daylight_through_a_10_nm_film_percent": 16, "absorption_of_a_small_sphere_in_water_um2_per_um3": {"400 to 700 nm": 8.0, "700 to 1350 nm": 6.2}, "mean_interband_ε2_from_800_to_2500_nm": 15}, "ground_state": {"method": "r²SCAN", "program": "dft", "energy_above_hull_meV_per_atom": 60, "magnetic_order": "ferromagnetic"}, "notes_on_the_results": {"notes": ["The mean ε₁ first rises through zero at 1.13 eV, but with an ε₂ of 13 that is too damped to count as a plasmon. The lowest zero that is sharp, or has little loss, is the plasmon at 10.51 eV.", "Up to 8 eV, the mean ε₂ of the transitions between bands has local peaks of 27 at 2.5 eV and 20 at 4.9 eV. It is already over 1 at 0.3 eV, the lowest energy that is looked at, so no onset is given. A clear window, in which it stays under 1 just above the plasmon, is looked for only where the plasmon lies under 5 eV.", "Between 0.5 and 5 eV, a small sphere of it in water absorbs with its most prominent peak at 4.16 eV, where its cross-section for each volume is 30 μm² per μm³ and ε is −1.9 + 14i. The sphere's plasmon needs ε₁ near −3.5 and a small ε₂."]}, "run_times": {"this_property": ["r²SCAN single point with independent-particle optics (4 atoms, 16×16×16 k-mesh, 67 bands, k·p interpolation between the k-points, spin-polarised): 1.9 min on 4 vCPUs (Intel Xeon)."]}}